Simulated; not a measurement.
{"formula": "LiAg3Ru2O6", "space_group": "C2/m", "property": "dielectric response", "method": {"name": "PBEsol+U (U = 3.5 eV on Ru) perturbation theory, at 0 K, in its magnetic order", "program": "dft", "known_error": "In our tests of PBEsol on magnetic insulators, nearly all with a U, the electronic permittivity was typically 17% above the measured one (17 crystals, whose mean errors ran from 5 to 40%), and the static one typically 15% off, mostly too high, and at worst by about 43% (19, many measured at room temperature), but no tested crystal had a moment on a 4d or 5d metal."}, "notes": ["HSE06, or a U, can also open a gap in a crystal that is really a metal, and an insulator's response then doesn't apply to it.", "The indices and the reflectance, at normal incidence, hold well below the gap and above the vibrations, and the polarisability is by Clausius and Mossotti's relation. A single permittivity is a mean over directions, and the single index and the reflectance follow from the mean electronic permittivity. The principal indices are listed lowest first, and the birefringence is their spread.", "Tensors have x along a and y in the plane of a and b, and a Born tensor is that of the atom at its site's listed position, with a row for each direction of the field. An element's sites are numbered in the structure's order.", "The listed frequencies are harmonic, at Γ and transverse, with each degenerate set given once. Stability away from Γ wasn't calculated.", "The remaining notes are on the crystal's structure and ground state.", "Without a U, r²SCAN can turn an insulating oxide or halide with moments into a metal.", "r²SCAN can give a metal moments that are too large, or that the real one lacks, and can choose the wrong order."], "caution": "Some of these results are doubtful; see the notes after them.", "values": {"static_permittivity": 13.9, "electronic_permittivity": 10.1, "ionic_permittivity": 3.75, "refractive_index": 3.18, "principal_refractive_indices": [3.144, 3.151, 3.24], "birefringence": 0.095, "reflectance_below_the_gap": 0.272, "electronic_polarisability_Å3_per_formula_unit": 26.2, "static_permittivity_tensor": [[14.7, 0, 0], [0, 14.7, 0], [0, 0, 12.3]], "electronic_permittivity_tensor": [[9.93, 0, 0], [0, 9.89, 0], [0, 0, 10.5]], "born_charges_e": [{"site": "Li", "mean": 1.06, "tensor": [[1.34, 0, 0.01], [0, 1.34, 0], [0, 0, 0.5]]}, {"site": "Ag1", "mean": 1.12, "tensor": [[0.57, 0, -0.13], [0, 0.8, 0], [-0.14, 0, 1.99]]}, {"site": "Ag2", "mean": 1.13, "tensor": [[0.75, 0, 0.06], [0, 0.65, 0], [0.09, 0, 1.99]]}, {"site": "Ru", "mean": 4.22, "tensor": [[5.17, 0, -0.05], [0, 5.15, 0], [-0.03, 0, 2.34]]}, {"site": "O1", "mean": -2.15, "tensor": [[-1.37, 0, 0.57], [0, -3.2, 0], [0.68, 0, -1.86]]}, {"site": "O2", "mean": -2.14, "tensor": [[-2.75, 0.75, -0.26], [0.77, -1.83, -0.48], [-0.34, -0.58, -1.85]]}], "infrared_active_frequencies_cm-1": [89, 91, 99, 112, 156, 226, 260, 325, 369, 373, 377, 386, 510, 523, 532, 574, 588, 655], "permittivity_that_each_adds": [0.04, 0.06, 0.01, 0.0, 0.0, 0.12, 0.03, 0.0, 0.43, 0.24, 0.25, 0.07, 0.63, 1.02, 0.42, 0.01, 0.01, 0.43], "other_optical_frequencies_cm-1": [101, 108, 146, 224, 252, 252, 320, 345, 382, 441, 477, 477, 582, 622, 635], "highest_polar_longitudinal_frequency_cm-1": 695}, "structure": {"cell": {"a": 5.174, "b": 8.957, "c": 6.569, "beta": 105.13}, "sites": [["Li", "2a", 0, 0, 0], ["Ag", "2d", 0, 0.5, 0.5], ["Ag", "4h", 0, 0.1682, 0.5], ["Ru", "4g", 0, 0.3331, 0], ["O", "4i", 0.4059, 0, 0.1684], ["O", "8j", 0.1187, 0.1742, 0.8318]], "relaxed_in": "r²SCAN", "starting_structure": "a measured one from the Crystallography Open Database"}, "ground_state": {"method": "r²SCAN", "program": "dft", "energy_above_hull_meV_per_atom": 0, "magnetic_order": "ferromagnetic", "kind_of_order_is_decided_in_this_method": false}, "notes_on_the_results": {"notes": ["In r²SCAN the gap is under 0.3 eV, so the crystal was relaxed again in PBEsol+U, with a U of 3.5 eV on Ru. These results are for that crystal, and the structure that is given is the one from which it began. The new cell is 0.9% smaller, and its gap on the k-mesh is 0.79 eV.", "The k-mesh may be coarse for the vibrations. It wasn't refined further, since a small error in their forces would change the static permittivity by under 4%.", "The least direct gap is only 0.91 eV in PBEsol+U, whose gaps are usually too narrow, so the electronic permittivity and the figures that grow with it may be too large. In our tests r²SCAN's ε∞ was 7% above measurement in GaAs, but 29% in Cu₂O, whose band edge has d states.", "Of the 3.75 that the ions add to the mean permittivity, 1.02 comes from the vibration at 523 cm⁻¹ (kinetic energy 83% O and 17% Ru), 0.63 from that at 510 cm⁻¹ (84% O and 14% Ru) and 0.43 from that at 369 cm⁻¹ (86% Li and 14% O). The lowest vibration that adds 0.1 or more is at 226 cm⁻¹ (43% Li, 29% Ru, 16% O and 12% Ag), and adds 0.12. The polar vibrations' mean frequency, weighted by what each adds and taken over inverse squares, is 437 cm⁻¹. That leaves out those under 99 cm⁻¹, which together add only 0.10.", "The lowest optical vibration's kinetic energy is 60% Ag and 30% Ru, and the highest one's 81% O and 16% Ru.", "The crystal has no gap in r²SCAN, and a separate run found one of 1.19 eV in HSE06.", "With so narrow a gap the electronic permittivity can be far off.", "The structure's symmetry forbids piezoelectricity.", "The remaining notes are on the crystal's structure and ground state.", "The magnetic order is undecided, since the lowest states are too close to rank with confidence.", "The ground state leaves out spin–orbit coupling, which is strong on Ru, and can change or remove the moments, and with them the order and any gap."]}, "run_times": {"this_property": ["PBEsol+U single point, 5 runs (12 atoms, spin-polarised): from 10 s (45 k-points, light settings) to 38 s (252 k-points) on 4 vCPUs (Intel Xeon), summing to 84 s.", "PBEsol+U single point (12 atoms, 336 k-points, spin-polarised): 7 s on 16 vCPUs (AMD EPYC).", "PBEsol+U search for the lowest filling of the orbitals, 2 runs (12 atoms, 18 k-points, spin-polarised, light settings): 7 to 48 s each on 4 vCPUs (Intel Xeon).", "PBEsol+U relaxation (12 atoms, 135 k-points, spin-polarised, 6 steps): 22 s on 16 vCPUs (Intel Xeon).", "PBEsol+U single point with band energies, 3 runs (12 atoms, 252 k-points, spin-polarised): from 11 s (bands at 26 k-points) to 25 s (bands at 247 k-points) on 16 vCPUs (Intel Xeon), summing to 49 s.", "PBEsol+U DFPT Γ-point phonons, permittivity and Born charges with their ground state (12 atoms, 180 k-points, further k-points of its own for the field's response, spin-polarised): 4.7 min on 16 vCPUs (Intel Xeon).", "Together these used 1.8 vCPU-hours."]}}